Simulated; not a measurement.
{"fragment": "H2", "formula": "H2", "covered_by": "H*, 22 in the cell, or 20.5 a nm²", "face": "RuAl(100)", "about": "Part of a network of reactions for the thermal atomic layer deposition of RuAl on itself. The slab was cut from the crystal at rev-vdW-DF2's lattice (a = 2.993 Å), and is 8.8 Å thick, with its lowest 57% of atoms held and Al outermost. In rev-vdW-DF2 it had the lowest surface energy of 8 endings of 5 low-index faces that aren't polar, each in its smallest cell, at chemical potentials midway between those of the film's equilibria with its two neighbouring solids. In rev-vdW-DF2's tests of this slab with Cl, CO and an adatom, a finer k-mesh than the energies' moved an energy of adsorption by up to 0.02 eV (0.9%), a wider cell (where the site was the same) by 0.02 eV (0.9%), and more held layers by 0.02 eV (1.2%), where the percentages are of those energies' mean size.", "method": "Plane-wave PAW DFT in our DFT code. rev-vdW-DF2 made the structures and vibrations, from starts that learned potentials proposed, and r²SCAN+rVV10, optB88-vdW and RPBE are single points on those structures. optB88-vdW is close kin to rev-vdW-DF2, so their agreement shows little. RPBE has no dispersion, so it binds large fragments too weakly, to the slab and to each other. A star marks what is adsorbed. Energies are electronic, with no zero-point energy unless they say so. PET-MAD ran with D3 dispersion. The slab is Al48Ru36, with its lowest 48 atoms held, in a cell of 1.07 nm² by 25 Å, with a dipole correction. Its k-mesh is 2×2 shifted for structures and 3×3 for energies, which are extrapolated from a Gaussian smearing of 0.2 eV. Each energy had a search for lower electronic states. rev-vdW-DF2's also tested for a magnet, and the other methods have spin only where it found one. In a bond or a structure the slab's atoms are marked (s) and the layer's (l), and z is from the slab's highest atom under the layer alone. Atoms count as bonded within 1.22 times the sum of their covalent radii plus 0.1 Å, and hollows of different stacking aren't told apart. Wavenumbers are with the slab held still, so by the reduced mass the stretch of a bond to one of its atoms is too low, by up to about half where that atom is much the lighter. The layer is held still too, so the stretch of a heavy atom's bond to one of its light atoms can be several times too low. The layer's copies are spectators, and whatever the equation names is added to them. Every structure has that same count, which stay whole on the slab but are arranged anew, and its energy is taken against the layer alone, as its own search arranged it, which needn't be the lowest way. What is added can squeeze the spectators into the rest of a small cell, which can cost more than on a wide face at this coverage. Only a metal atom that is added, bare or in a complex, may bond to spectators, and not if one of its ligands is their like. Any other bond to one counts as another species, and so as another step. Whether such a layer would form, or last at a process's temperature, isn't tested here.", "the_layer_alone_in_rev-vdW-DF2": {"copies_by_their_bonds": {"H to 1 Ru": 12, "H to 1 Al": 10}}, "known_errors": ["Against 9 binding energies of H, O and small molecules on Ru, Rh and Ir, derived from measurements, the mean absolute error was 0.33 eV (29% of the mean size) in rev-vdW-DF2, 0.49 (43%) in r²SCAN+rVV10, 0.33 (29%) in optB88-vdW and 0.29 (25%) in RPBE. In rev-vdW-DF2, all of them were too strong. RPBE's error is mostly that of NH₃ and two alkanes, which it binds too weakly or not at all. In rev-vdW-DF2, 7 differences between them of over 0.2 eV (0.61 on average) were 25% off, and 100% had the right sign. So rev-vdW-DF2 missed our pass mark (0.2 eV and 25%, with differences under 50% off and 85% right in sign). Trends between faces are barely tested. No measured case had a halogen, a precursor or a large ligand, or was on Mo or a compound.", "That check is of clean faces. Among spectators only two values were checked, water's binding among O on Ru and CO's barrier to burning among O on Rh (with 0.44 of a layer, against the measured 0.5), and the mean absolute error was 0.18 eV (20% of the mean size) in rev-vdW-DF2, 0.33 (37%) in r²SCAN+rVV10, 0.18 (21%) in optB88-vdW and 0.27 (30%) in RPBE. These are too few for a pass.", "A lower arrangement may exist. A fragment that is no step's reactant has seldom had such a start.", "Of 161 random states and tops on covered faces, a search twice as long from another seed found one lower by over 0.1 eV for 29 (18%), by 1.12 eV at most, and only a higher one for 25. It found one for 1 of the 2 that had none.", "In 14 random cases with no spin in the narrower cells, VASP's r²SCAN+rVV10 gave the saddles' heights over their two ends within 0.008 eV of this program's on average (1.0% of their mean size), and 0.04 eV at worst."], "search": "The learned potential PET-MAD relaxed 56 starts, and then 32 changes to the lowest. The starts brought the free molecule down onto the layer or into a hole in it, or took its poses from the clean face, so a lower form may lie behind a barrier. Some were set aside, as it left the surface (14 starts). Another learned potential relaxed the lowest again. DFT relaxed 4 of the proposed structures.", "reaction": "H2(g) → H2*", "its_energy_eV": {"covered": {"rev-vdW-DF2": -0.37, "r²SCAN+rVV10": -0.46, "optB88-vdW": -0.36, "RPBE": -0.15, "range": "0.31 eV, 93% of their mean size (0.10 eV without RPBE)", "signs": "agree"}, "clean": {"rev-vdW-DF2": -0.05, "r²SCAN+rVV10": -0.04, "optB88-vdW": -0.06, "RPBE": 0.01}}, "rise_from_the_clean_face_eV": {"rev-vdW-DF2": -0.32, "r²SCAN+rVV10": -0.41, "optB88-vdW": -0.3, "RPBE": -0.15, "range": "0.26 eV, 88% of their mean size (0.11 eV without RPBE)", "signs": "agree"}, "in_rev-vdW-DF2": {"bonded": "no bond to the slab", "bonded_on_the_clean_face": "no bond to the slab", "bonds_to_the_slab_Å": "none, and the nearest contact is 2.10 Å", "own_bonds_Å": {"H1–H2": 0.78}, "bader_charge_e": -0.01, "bader_charges_e": {"H1": -0.01, "H2": -0.01}, "work_function_eV": {"the_layer_alone": 6.27, "with_it": 6.05}, "wavenumbers_cm-1": "168 249 313 523 841 3932", "to_the_nearest_spectators_Å": ["H2–H(l) 2.43", "H1–H(l) 2.43", "H2–H(l) 2.44"], "structure_Å": "H1 0.00 0.00 1.78; H2 -0.43 -0.64 1.78; H(l) 0.19 -2.39 0.20; H(l) 1.84 0.09 0.20; H(l) -2.30 -0.72 0.21"}, "run_times": ["a search for a fragment's layers with the learned potential PET-MAD (109 atoms): 948 s on 16 vCPUs (AMD EPYC).", "anneals by molecular dynamics, and relaxations with a learned potential, and not DFT (106 atoms): 127 s on one shared H100.", "relaxations with a learned potential, and not DFT, 2 runs (106 to 108 atoms): 1 s each on one shared H100.", "rev-vdW-DF2 relaxation of a slab in our DFT code, 9 runs (106 to 108 atoms): 34 to 340 s each on 16 vCPUs (AMD EPYC, Intel Xeon).", "rev-vdW-DF2 single point on a slab in our DFT code, with a search for lower electronic states, 3 runs (106 to 108 atoms): 24 to 337 s each on 16 vCPUs (AMD EPYC, Intel Xeon).", "a search for a fragment's poses with the learned potential PET-MAD (86 atoms): 145 s on 16 vCPUs (AMD EPYC).", "a search for a fragment's poses among spectators with the learned potential PET-MAD (108 atoms): 162 s on 16 vCPUs (AMD EPYC).", "r²SCAN+rVV10 single point on a slab in our DFT code, with a search for lower electronic states, 2 runs (106 to 108 atoms): 97 to 167 s each on 16 vCPUs (AMD EPYC, Intel Xeon).", "optB88-vdW single point on a slab in our DFT code, with a search for lower electronic states, 2 runs (106 to 108 atoms): 33 to 40 s each on 16 vCPUs (AMD EPYC).", "RPBE single point on a slab in our DFT code, with a search for lower electronic states, 2 runs (106 to 108 atoms): 32 to 36 s each on 16 vCPUs (AMD EPYC).", "rev-vdW-DF2 force constants of an adsorbate by finite differences in our DFT code (108 atoms): 115 s on 16 vCPUs (AMD EPYC)."]}